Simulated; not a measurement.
{"formula": "Ba2Au7Sn", "space_group": "P-4m2", "property": "plasma frequency and Fermi velocity", "method": {"name": "r²SCAN", "program": "The DFT code and BoltzTraP2 26.3.1", "known_error": "In our tests on 28 metals, its plasma frequencies missed the measured ones by 13% in the median and were mostly too high, most of all in the magnets Fe and FeSn, at 1.7 and 2.6 times the measured."}, "notes": ["BoltzTraP2 interpolated the bands from 550 irreducible k-points. The sums over the Fermi surface are at 300 K, without spin–orbit coupling. The plasma frequency is Drude's, unscreened. All electrons are taken to have one mean free path λ, which isn't calculated. Correlations that make electrons heavier are left out."], "structure": {"cell": {"a": 4.549, "c": 11.967}, "sites": [["Ba", "2g", 0, 0.5, 0.2371], ["Au", "1a", 0, 0, 0], ["Au", "1b", 0.5, 0.5, 0], ["Au", "1c", 0.5, 0.5, 0.5], ["Au", "2g", 0, 0.5, 0.6379], ["Au", "2g", 0, 0.5, 0.863], ["Sn", "1d", 0, 0, 0.5]], "relaxed_in": "r²SCAN", "starting_structure": "a calculated one from the Alexandria database"}, "values": {"plasma_frequency_eV": 3.92, "rms_fermi_velocity_1e5_m_per_s": 6.06, "resistivity_times_mean_free_path_1e-16_ohm_m2": 20.8, "lowest_plasma_frequency_eV": 3.18, "highest_plasma_frequency_eV": 4.24, "resistivity_times_mean_free_path_along_best_axis_1e-16_ohm_m2": 18.2, "resistivity_times_mean_free_path_along_worst_axis_1e-16_ohm_m2": 29.4}, "ground_state": {"method": "r²SCAN", "program": "dft", "energy_above_hull_meV_per_atom": 41, "magnetic_order": "none"}, "notes_on_the_results": {"notes": ["The plasma frequency is 4.24 eV in the ab plane and 3.18 along c, with a root mean square of 3.92. On their own k-mesh, these sums have 0.40 states per eV and atom at the Fermi level.", "The resistivity times λ is 18.2 × 10⁻¹⁶ Ω m² in the ab plane and 29.4 along c, with a harmonic mean of 20.8."]}, "run_times": {"this_property": ["r²SCAN single point with band energies (10 atoms, 196 k-points, bands at 40 k-points): 34 s on 4 vCPUs (AMD EPYC).", "r²SCAN single point with band energies, 6 runs (10 atoms, 196 k-points): from 17 s (bands at 93 k-points) to 50 s (bands at 320 k-points) on 16 vCPUs (AMD EPYC), summing to 3.6 min.", "BoltzTraP2, band interpolation and Boltzmann transport, 4 runs (10 atoms, 8 bands): from 5 s (40 irreducible k-points) to 7 s (550 irreducible k-points) on 4 vCPUs (Intel Xeon), summing to 23 s.", "Together these used 62 vCPU-minutes."]}}